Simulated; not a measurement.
{"defect": "Sn in place of In", "passivant": "H", "place": "3.7 Å into the bixbyite In₂O₃ from interface 1, bixbyite In₂O₃(001) under amorphous Al₂O₃", "stack": "amorphous Al₂O₃ on bixbyite In₂O₃(001)", "series": ["H beside an impurity on one In site of bixbyite In₂O₃ (at In38) in a stack of amorphous Al₂O₃ on bixbyite In₂O₃(001), by the impurity", "H beside Sn on the In site of bixbyite In₂O₃ in a stack of amorphous Al₂O₃ on bixbyite In₂O₃(001), by its depth at interface 1, bixbyite In₂O₃(001) under amorphous Al₂O₃"], "model": "The clean cell has 230 atoms and is 10.2 × 10.2 Å in the plane. It repeats 15 Å of bixbyite In₂O₃ and 12 Å of amorphous Al₂O₃, with no vacuum. The periodic stack has 15 Å of bixbyite In₂O₃(001), at its own lattice, and 12 Å of amorphous Al₂O₃, with two abrupt interfaces and no hydrogen. The glass was melted and quenched between the crystal's faces, with springs to keep the crystal whole, on the learned potential NEP89, and then annealed on the learned potential PET-MAD, while a restraint kept the layers from polarising along the normal. This one was chosen from 8 that r²SCAN relaxed, by their energies, gaps, built-in fields and odd coordinations. r²SCAN aged it by keeping whichever of 140 local disturbances lowered it, and relaxed its atoms and its period. It is one model of many possible local structures. The disorder of so small a cell leaves a built-in field of about 0.5 V/nm in the film, in HSE06, which shifts its levels with depth.", "method": "Plane-wave PAW DFT in our DFT code, with waves that fade out about a cutoff of 510 eV and end at 561, the one k-point (¼, ¼, ¼) and 0.01 eV of Gaussian smearing. The meta-GGA r²SCAN and the screened hybrid HSE06 each relaxed all the atoms, at a fixed lattice. The learned potential PET-MAD, which knows no charge, relaxed 46 starts of the bare defect and 84 with the passivant, and proposed their forms. Rough neutral single points, and then the relaxed states' orbitals, suggested which charges could be stable with the Fermi level between about -0.3 and 2.9 eV on HSE06's scale below. No charge past ±4 was tried, nor past ±2 in a cell that differs from the clean one only by an O atom or an added H. r²SCAN relaxed the likeliest forms, and any that were built by rule, with the charge +1 or 0 when bare and +2 or +1 with the passivant. In each charge that the bare defect or the passivated one held, it also relaxed any new form among the lowest two that another learned potential found from those forms and 32 or more distortions. For the bare and the passivated defect that search had two rounds, whose starts and forms are counted together, repeats included. The second had more and other distortions, and handed up to twice as many forms to r²SCAN. HSE06 relaxed the lowest of them, and further starts. Each charge's lowest state was then solved again with a free spin and a search for lower electronic states. A charge counts only if it stays at the defect, and its periodic images are removed by this study's own solution of Komsa and Pasquarello's model for layered dielectrics. The single points are only of the charges that HSE06 holds. So small a cell can't show a shallow level. A layer's band edges are calculated apart, in the same functional on a k-mesh, and lined up by the potential at its inner atoms. They are the bulk material's, and lack a thin layer's confinement, though a monolayer's are those of the lone sheet. A crystal's have r²SCAN's shift from spin–orbit coupling, which nothing else has, and a glass's lie in the tails of its bands. No energy has vibrations or temperature.", "known_errors": "Against 10 measured activation energies of H₂'s reaction with dangling bonds and of the H's loss, with zero-point terms, HSE06 was 0.35 eV off on average (16% of their size). That missed our marks, but beat predicting no change between like cases. The others' mean misses were: HISS 0.36 eV (17%), r²SCAN 0.39 eV (18%). At the Si and Ge of a channel, its barriers counted from H₂ in the gas were on average 0.33 eV too low (21%), and its energies to free an H atom 0.48 eV too high (18%). Some of the measured barriers count from H₂ dissolved in the oxide, which could move that first error by 0.1 eV (6%) either way. Those are all in Si, SiGe, SiC or SiO₂, and no other material's, passivant's or step's energy was checked. r²SCAN's anharmonic X–H stretches were on average 2.6% from 12 measured ones, some of them on free surfaces. That failed our check, as it did no better between like cases than predicting no change. Against 10 measured levels of dangling bonds at Si and SiC under SiO₂, HSE06 was 0.58 eV off on average (28% of the gap). That failed our check, as it did no better between like cases than predicting no change. On Si its +1/0 levels were on average 0.31 eV too low (28%), and its 0/−1 levels 0.13 eV too high (12%). On SiC those of a C adatom over a second-layer C, which may not be the measured centre, were 2.01 eV too high (62%). Against 46 measured levels of main-group defects in bulk crystals, placed in the middle of such stacks' channels, HSE06 gave a value for 43, and was 0.13 eV off on average (7% of the gap). That missed our marks, but beat predicting no change between like cases. Against 24 measured levels of transition metals placed likewise, HSE06 was 0.18 eV off on average (13% of the gap). That passed our check. Against 9 measured levels in insulators, which are less surely assigned, HSE06 gave a value for 7, and was 0.54 eV off on average (8% of the insulator's calculated gap), mostly too low. That missed our marks, but beat predicting no change between like cases. Against 36 measured valence offsets at insulators, HSE06 was 0.73 eV off on average (36% of their size), mostly too low. That missed our marks, but beat predicting no change between like cases. HSE06's isotropic hyperfine couplings were a median of 22% from 9 measured ones. That missed our marks, but beat predicting no change between like cases. A 4×4 k-mesh moved r²SCAN's formation energies of seven defects by up to 0.03 eV (about 1%) in a stack on Si that is 12 Å wide, and a Si vacancy's by 0.18 eV (about 5%) in one of 11 Å. The search for forms had one round unless the method says two, and it can miss a lower one, above all in a glass. After one round, a harder search put some charge over 0.1 eV lower in r²SCAN in 18 of 70 random defects, by 0.55 eV on average (19% of those formation energies) and up to 1.3. After two, a third round did so in 8 of 50 others, by 0.47 eV on average (23% of those formation energies) and up to 1.0. A state with fewer than two unpaired electrons had our DFT code's light search for lower electronic states, and its standard one lowered none of 180 such states. In 139 defects, VASP's r²SCAN levels on the same structures differed by 0.02 eV on average (0.8% of the first layer's HSE06 gap). In 73 cases drawn at random, a wider search from another seed found a passivated form over 0.1 eV lower in r²SCAN for 21, by up to 3.44 eV (74% of its binding energy). In 69 cases, VASP's r²SCAN binding energy on the same structures differed by 0.03 eV on average (0.5%).", "notes": ["The lone interstitial: In HSE06's charge +1 it brings the new bond O84–H231.", "Bare: None of the other charges that were tried gave HSE06 a deep level in that range. This cell can't show a shallow level.", "With the passivant: None of the other charges that were tried gave HSE06 a deep level in that range. This cell can't show a shallow level.", "The interstitial H that some binding energies count from isn't at the named place in every charge. In HSE06 its charge +1 lies 3.9 Å into the bixbyite In₂O₃."], "conventions": "Edges, levels and orbitals count from each functional's own valence edge of bixbyite In₂O₃, where that layer comes nearest to the bare defect, though a lone interstitial inside that layer counts from the edge at its own place. A built-in field makes that edge vary with depth, which moves any energy that changes the charge. A binding energy is what it takes to remove the passivant, and a reaction energy is negative where passivation gives energy off. An energy at an edge or at mid-gap has the Fermi level there in bixbyite In₂O₃, and each defect in its lowest held charge. Atoms keep their numbers in the clean stack, added ones follow those, and z runs across the layers. Each near atom is at its periodic image nearest the defect, so a bond may cross the cell's edge. An IAO charge is an atom's charge in our DFT code's intrinsic atomic orbitals.", "band_edges_eV": {"HSE06": {"bixbyite In₂O₃": {"valence": 0.0, "conduction": 2.6}, "amorphous Al₂O₃": {"valence": -0.14, "conduction": 5.3}}, "HISS": {"bixbyite In₂O₃": {"valence": 0.0, "conduction": 3.55}, "amorphous Al₂O₃": {"valence": -0.22, "conduction": 6.29}}, "TASK": {"bixbyite In₂O₃": {"valence": 0.0, "conduction": 2.67}, "amorphous Al₂O₃": {"valence": -0.09, "conduction": 6.03}}, "r²SCAN": {"bixbyite In₂O₃": {"valence": 0.0, "conduction": 1.67}, "amorphous Al₂O₃": {"valence": -0.02, "conduction": 4.35}}, "G₀W₀ from HSE06, in the bulk crystal, on HSE06's scale, with no like correction to the defect's levels": {"known_error": "G₀W₀'s edges aren't shown to be better than the hybrids'. It has no vertex terms or vibrations, its gap of Si is 1.41 eV, or 26% over the 1.12 measured at room temperature, and a start from r²SCAN made seven crystals' gaps 6 to 15% narrower.", "bixbyite In₂O₃": {"valence": -0.86, "conduction": 2.54}}}, "binding_energy_eV": {"against a free H atom": {"at the valence edge": {"HSE06": 4.56, "HISS": 5.12, "r²SCAN": 3.79}, "at mid-gap": {"HSE06": 3.26, "HISS": 3.35, "r²SCAN": 2.96}, "at the conduction edge": {"HSE06": 1.96, "HISS": 1.57, "r²SCAN": 2.12}}, "against interstitial H, as found at one place 7.3 Å into the bixbyite In₂O₃": {"at the valence edge, where HSE06 gives that the charge +1": {"HSE06": -0.51, "r²SCAN": -0.52}, "at mid-gap, where HSE06 gives that the charge +1": {"HSE06": -0.51, "r²SCAN": -0.52}, "at the conduction edge, where HSE06 gives that the charge +1": {"HSE06": -0.51, "r²SCAN": -0.52}}}, "reaction_energy_at_mid-gap_eV": {"exchanging atoms with H₂ molecules": {"HSE06": -1.0, "HISS": -1.08, "r²SCAN": -0.62}}, "effect on the gap of bixbyite In₂O₃": {"bare, it has the charge +1 across the gap, as a fixed charge or an ionised donor; with the passivant, it has the charge +2 across the gap, as a fixed charge or an ionised donor": ["HSE06", "HISS", "r²SCAN"]}, "lowest_held_charges_as_the_Fermi_level_rises_through_that_gap": {"bare": {"HSE06": ["+1"], "HISS": ["+1"], "TASK": ["+1"], "r²SCAN": ["+1"]}, "passivated": {"HSE06": ["+2"], "HISS": ["+2"], "r²SCAN": ["+2"]}}, "charge_transition_levels_eV": {"bare": "No deep level was found.", "passivated": "No deep level was found."}, "agreement_of_the_functionals": {"spread_of_the_binding_energy_at_mid-gap": "0.39 eV, or 12% of HSE06's binding energy", "all_give_the_reaction_with_the_elements_one_sign": true, "all_give_one_effect_on_the_gap": true}, "bare_at_mid-gap_in_HSE06": [{"charge": "+1", "net_spin_moment_mu_B": 0, "atoms": [{"atom": "Sn231", "bonds_angstrom": {"O82": 2.055, "O98": 2.072, "O69": 2.081, "O87": 2.088, "O67": 2.124, "O103": 2.147}, "iao_charge": 1.74}], "new_bonds_angstrom": {"O67–Sn231": 2.12, "O69–Sn231": 2.08, "O82–Sn231": 2.05, "O87–Sn231": 2.09, "O98–Sn231": 2.07, "O103–Sn231": 2.15}, "largest_move_of_a_host_atom_angstrom": {"within 5 Å": 0.12, "beyond": 0.08}, "included_correction_for_periodic_images_eV": 0.06}], "passivated_in_HSE06": [{"charge": "+2", "net_spin_moment_mu_B": 0, "atoms": [{"atom": "Sn231", "bonds_angstrom": {"O82": 2.047, "O87": 2.08, "O69": 2.086, "O98": 2.088, "O67": 2.122, "O103": 2.166}, "iao_charge": 1.73}, {"atom": "H232", "bonds_angstrom": {"O85": 0.977}, "iao_charge": 0.37}, {"atom": "In41", "bonds_angstrom": {"O227": 2.037, "O88": 2.131, "O104": 2.183, "O113": 2.203, "O101": 2.208}, "iao_charge": 1.27, "iao_charge_in_the_clean_stack": 1.25}, {"atom": "O85", "bonds_angstrom": {"H232": 0.977, "In40": 2.267, "In43": 2.28, "In33": 2.302}, "bond_angles_degrees": [79.6, 94.6, 95.3, 104.5, 123.0, 132.4], "iao_charge": -0.74, "iao_charge_in_the_clean_stack": -0.81}], "new_bonds_angstrom": {"O67–Sn231": 2.12, "O69–Sn231": 2.09, "O82–Sn231": 2.05, "O85–H232": 0.98, "O87–Sn231": 2.08, "O98–Sn231": 2.09, "O103–Sn231": 2.17}, "broken_bonds_angstrom": {"In41–O85": 2.83}, "largest_move_of_a_host_atom_angstrom": {"within 5 Å": 0.39, "beyond": 0.15}, "included_correction_for_periodic_images_eV": 0.24, "near_atoms_angstrom": {"H232": [-0.07, -1.45, 0.15], "Sn231": [0.07, 1.45, -0.15], "O103": [1.23, 0.24, 1.21], "O67": [-1.04, 0.26, -1.51], "O98": [-1.42, 0.77, 1.14], "O85": [-0.76, -1.85, 0.72], "O69": [1.59, 0.79, -1.41], "O81": [1.17, -2.04, -1.07], "In33": [-2.5, -0.66, -0.2], "In43": [-0.17, -0.65, 2.57], "In37": [2.67, -0.74, -0.14], "In30": [0.44, -0.73, -2.73], "O87": [1.1, 2.94, 0.87], "O82": [-0.98, 2.96, -1.06], "In40": [0.1, -3.72, -0.22], "In42": [2.67, 1.84, 1.93], "In31": [-2.47, 1.84, -2.4], "O104": [-3.7, -1.64, 1.19], "O113": [-1.54, -2.28, 3.62], "In41": [-2.71, -3.36, 2.1], "O100": [1.62, -4.46, 1.17], "O101": [-1.17, -4.67, 1.21], "O88": [-3.98, -4.47, 0.79], "O227": [-3.3, -4.73, 3.49]}}], "hydrogen's_vibrations_in_r²SCAN": {"charge": "+2", "stretches_with_only_that_bond's_atoms_moving_per_cm": [{"bond": "O85–H232", "length_angstrom": 0.981, "with_H": {"harmonic": 3411, "anharmonic_fundamental": 3161}, "with_D": {"harmonic": 2483, "anharmonic_fundamental": 2351}}], "harmonic_modes_of_its_H_with_all_other_atoms_held_per_cm": [856, 971, 3316], "their_zero_point_energy_eV": {"H": 0.319, "D": 0.226}}, "higher_forms_with_the_passivant": {"charge +2": {"r²SCAN": [{"eV_higher": 0.04, "net_spin_moment_mu_B": 0, "new_bonds_angstrom": {"O67–Sn231": 2.1, "O69–Sn231": 2.16, "O69–H232": 0.99, "O82–Sn231": 2.05, "O87–Sn231": 2.07, "O98–Sn231": 2.04, "O103–Sn231": 2.14}, "broken_bonds_angstrom": {"In30–O69": 2.72}}, {"eV_higher": 0.18, "net_spin_moment_mu_B": 0, "new_bonds_angstrom": {"O67–Sn231": 2.1, "O69–Sn231": 2.06, "O82–Sn231": 2.14, "O82–H232": 0.97, "O87–Sn231": 2.1, "O98–Sn231": 2.05, "O103–Sn231": 2.09}, "broken_bonds_angstrom": {"In31–O82": 2.69}}, {"eV_higher": 0.42, "net_spin_moment_mu_B": 0, "new_bonds_angstrom": {"In46–O117": 2.19, "O67–Sn231": 2.07, "O69–Sn231": 2.06, "O82–Sn231": 2.07, "O87–Sn231": 2.15, "O87–H232": 0.98, "O98–Sn231": 2.06, "O103–Sn231": 2.12}, "broken_bonds_angstrom": {"In42–O87": 2.55, "O117–Al121": 2.72}}, {"eV_higher": 0.45, "net_spin_moment_mu_B": 0, "new_bonds_angstrom": {"O67–Sn231": 2.09, "O69–Sn231": 2.09, "O82–Sn231": 2.03, "O87–Sn231": 2.06, "O98–Sn231": 2.09, "O103–Sn231": 2.26, "O103–H232": 0.99}, "broken_bonds_angstrom": {"In42–O103": 3.02}}, {"eV_higher": 0.58, "net_spin_moment_mu_B": 0, "new_bonds_angstrom": {"O67–Sn231": 2.2, "O67–H232": 0.99, "O69–Sn231": 2.1, "O82–Sn231": 2.03, "O87–Sn231": 2.05, "O98–Sn231": 2.09, "O103–Sn231": 2.11}, "broken_bonds_angstrom": {"In31–O67": 3.1}}]}}, "charges_tried_and_not_held_with_the_passivant": {"HSE06": {"+1": "an electron lay in the stack's own empty states, wholly or in part"}, "r²SCAN": {"+1": "an electron lay in the stack's own empty states, wholly or in part"}}, "run_times": ["r²SCAN relaxation in our DFT code, 52 runs (230 to 231 atoms): 50 to 206 s each on 16 vCPUs (AMD EPYC, Intel Xeon).", "search of the defect's forms with the learned potential PET-MAD, 6 runs (230 to 231 atoms): 137 to 378 s each on 16 vCPUs (AMD EPYC, Intel Xeon).", "r²SCAN single point with a search for lower states in our DFT code, 6 runs (230 to 231 atoms): 93 to 210 s each on 16 vCPUs (AMD EPYC, Intel Xeon).", "r²SCAN rough single points on the proposed forms in our DFT code, 11 runs (230 to 231 atoms): 28 to 160 s each on 16 vCPUs (AMD EPYC, Intel Xeon).", "relaxations with a learned potential, and not DFT, 11 runs (230 to 231 atoms): 6 to 17 s each on one shared H100.", "HSE06 relaxation in our DFT code (230 atoms): 186 s on 16 vCPUs (AMD EPYC).", "HSE06 single point with a search for lower states in our DFT code (230 atoms): 371 s on 32 vCPUs (AMD EPYC).", "HSE06 relaxation in our DFT code, 9 runs (230 to 231 atoms): 11 to 25 s each on one H200.", "HSE06 single point with a search for lower states in our DFT code, 5 runs (230 to 231 atoms): 27 to 30 s each on one H200.", "HISS single point with a search for lower states in our DFT code, 2 runs (230 to 231 atoms): 43 to 78 s each on one H200.", "HISS single point with a search for lower states in our DFT code (230 atoms): 462 s on 32 vCPUs (AMD EPYC).", "TASK single point with a search for lower states in our DFT code, 2 runs (230 atoms): 94 to 116 s each on 16 vCPUs (AMD EPYC).", "r²SCAN displacements of hydrogen in our DFT code (231 atoms): 387 s on 16 vCPUs (AMD EPYC)."]}